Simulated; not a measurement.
{"formula": "Ba3LaMn2O8", "space_group": "Amm2", "property": "magnetic ground state among collinear orders", "method": {"name": "r²SCAN+U (U = 1.7 eV on Mn)", "program": "dft", "known_error": "On oxides and halides with a U in our tests, it told rightly whether a magnet has a net moment or is an antiferromagnet in 158 of 184, missed measured ordered moments by 0.3 μB on average, and gave an order to 10 of 11 that really have none. Its competing phases and elements may have used any of our builds. Put on one zero, their energies agreed within 0.13 meV per atom in nine of ten, but about one magnetic run in fifty ended in another state."}, "notes": ["The moments are spins alone, and a site's is that within a sphere whose radius is about 0.4 of its atom's shortest bond.", "A label such as Mn1 counts that element's sites, in the structure's order.", "The polarisation is averaged over about 0.1 eV."], "caution": "Some of these results are doubtful; see the notes after them.", "structure": {"cell": {"a": 5.634, "b": 5.63, "c": 12.852}, "sites": [["Ba", "2a", 0, 0, 0], ["Ba", "2a", 0, 0, 0.2885], ["Ba", "2b", 0.5, 0, 0.4944], ["La", "2b", 0.5, 0, 0.7741], ["Mn", "2a", 0, 0, 0.6428], ["Mn", "2b", 0.5, 0, 0.1412], ["O", "2a", 0, 0, 0.4948], ["O", "2a", 0, 0, 0.7952], ["O", "2b", 0.5, 0, 0.2911], ["O", "2b", 0.5, 0, 0.9764], ["O", "8f", 0.2593, 0.2431, 0.6474]], "relaxed_in": "r²SCAN+U (U = 1.7 eV on Mn)", "starting_structure": "a guess, made by putting other elements into another crystal's structure, and relaxing or resizing it with learned potentials"}, "values": {"magnetic_order": "ferromagnetic", "kind_of_order_is_decided_in_this_method": false, "net_moment_μB_per_formula_unit": 7.0, "magnetisation_T": 0.4, "site_moments_μB": {"Mn1": 3.08, "Mn2": 3.14, "O3": -0.06}, "spin_polarisation_at_fermi_level_percent": 100, "whole_band_gap_of_the_insulating_spin_eV": 3.19, "list_of_orders": [{"order": "parallel spins", "energy_meV_per_magnetic_atom": 0}, {"order": "spins opposed in none of the Mn1–Mn2 pairs at 3.98 Å and all at 7.00 Å", "energy_meV_per_magnetic_atom": 1.3}, {"order": "spins opposed in 1/4 of the Mn1–Mn2 pairs at 3.98 Å and 1/4 at 7.00 Å", "energy_meV_per_magnetic_atom": 66}, {"order": "spins opposed in half of the Mn1–Mn2 pairs at 3.98 Å and none at 7.00 Å", "energy_meV_per_magnetic_atom": 126}, {"order": "spins opposed in all of the Mn1–Mn2 pairs at 3.98 Å and all at 7.00 Å", "energy_meV_per_magnetic_atom": 319}]}, "ground_state": {"method": "r²SCAN+U", "program": "dft", "energy_above_hull_meV_per_atom": 9}, "notes_on_the_results": {"notes": ["By their coarse meshes of k-points, the list's energies can be several meV off.", "The magnetic order is undecided, since the lowest states are too close to rank with confidence. One of them has opposed spins and no net moment, and the values are for another. The pairs that O bridges at over 140° are Mn–O–Mn at 3.98 Å (175°).", "This is the lowest state found from ten collinear starts. The list's distances and energies, per Mn, are from rougher runs with fewer k-points, on the structure relaxed from parallel spins. With the full k-points, and relaxed only where that promised a gain, the best other state lies 1.3 meV per Mn higher. The list leaves out further states, from +128 up.", "The electrons with a U may settle in several states, and this is the lowest that a search found in this cell.", "It is a half-metal, with its gap in the minority spin.", "The crystal comes out as a metal with its U, which suits insulators: a U favours moments, and an order of charges or orbitals that would open a gap can be missed."]}}